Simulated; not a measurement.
{"film": "amorphous GeSe₂", "guest": "Re", "charge": "0", "method": "Plane-wave PAW DFT in our DFT code, at Γ, in fixed periodic cells with one added atom of the guest. Many starts were proposed by a learned potential, and r²SCAN found every structure here, with a cutoff of 330 eV, coarse grids and a held total spin. Energies are single points at those structures, with a free spin and the program's search for lower electronic states, in r²SCAN, r²SCAN+rVV10 and PBEsol at 570 eV, and in HSE06 and DD-PBE0 at 510 eV. (The cutoffs are smooth, and the program's warnings quote their upper ends, 10% higher.) Another method may prefer another site, spin or path than r²SCAN's. DD-PBE0 is PBE0 with 1/ε∞ of exact exchange, here 0.18. A full shell with a wide gap was tested for a magnetic state only in r²SCAN. There is no spin–orbit coupling, and no thermal or zero-point term. A cell's highest filled and lowest empty Kohn–Sham levels are given where they lie at the guest, shifted for its images, which can put them outside the gap.", "cells": "The film is modelled by 6 periodic cells, with no surface, which were chosen from 10 for a low energy and a wide gap. First a learned NEP potential quenched them from the melt at a median rate of about 0.5 K/ps under 0.3 GPa, and the learned PET-MAD-S 1.6 annealed those. r²SCAN, in an earlier build of our DFT code, then aged each by keeping whichever of over 100 local disturbances lowered it, and r²SCAN+rVV10 relaxed it to zero stress. This record uses 3 of them. ", "check_against_measurements": "This film and charge haven't been checked. In the method's main check, which it missed, singly charged ions' barriers in SiO₂ and As₂Se₃ were about a quarter too low. Six looser comparisons were from 56% too low to 31% too high, and four disputed or doubtful measurements were missed by factors of 2 to 9.", "known_errors": "Cells' barriers scatter by a median 21% of their mean. A missed chain leaves a barrier too high, and a missed site too low. Searched twice as hard from another seed, 11 barriers under 2.8 eV moved by a mean of 7% (37% at worst). Higher ones are usually too high: 11 moved by a mean of 12% (39% at worst), mostly downwards. The RPA, at r²SCAN's structures, differed from 113 full shells' barriers by a mean of 4%, and VASP's r²SCAN from 14 barriers by 1%. In cells four times as large, 9 barriers at charge +1 moved by a mean of 1.4%, and 3 other saddles weren't found again. Real films have rarer and deeper traps, and other defects, than a few small cells do.", "film_alone": {"atoms_in_a_cell": {"Ge": 34, "Se": 68}, "density_g_per_cm3": 4.15, "r²SCAN_permittivity_at_Γ_as_a_median_of_three_cells": {"static": 7.86, "optical": 5.7}, "flaws_summed_over_these_cells": {"Ge with 2 bonds": 5, "Ge with 3 bonds": 3, "Se with 3 bonds": 4, "Se with 1 bonds": 1}}, "definitions": "A cell's barrier is the highest top on the lowest chain of hops found that takes the guest from its lowest site to a site at least 10 Å away, and counts from the lowest site. The search, in r²SCAN, pulled the guest from the low sites in many directions, ran elastic bands between some of them, converged the saddles that mattered, and relaxed to both sides of each. The other methods were run only at the first site and r²SCAN's one or two highest tops, so they can miss their own highest. It's that atom's own barrier, with no field and no other defect. The charge is the whole cell's, and the barrier has no correction for its images. The film's strain energy is that of its atoms as they stand, with the guest taken away, over the untouched film. Its lasting change compares the last site with the first, each emptied and relaxed. Two of the film's atoms count as bonded up to 0.33 Å over their covalent radii's sum, unless both are Si, Ge, B or P and they share two or more N, O or C neighbours. A bond is listed as broken or made only if their distance also changes by over 0.5 Å, and a metal's contacts with metals, Si or Ge aren't listed.", "this_charge's_mean_energy_over_the_stablest_at_mid-gap_eV": {"r²SCAN": 0.0, "HSE06": 0.0}, "mean_barrier_eV": {"r²SCAN": 2.87, "r²SCAN+rVV10": 2.86, "PBEsol": 2.72, "HSE06": 2.96, "DD-PBE0": 2.87}, "methods_spread_percent_of_r²SCAN's": 8, "methods_agree_on_the_cells'_order": false, "rates": {"about": "log₁₀ of the rate a second of such a move, from each method's mean barrier, with an assumed prefactor of 10¹³ a second, no field, and the film and the charge unchanged. An error of 0.2 eV is 1.5 powers of ten at 400 °C.", "100 °C": {"r²SCAN": -25.8, "r²SCAN+rVV10": -25.6, "PBEsol": -23.7, "HSE06": -27.0, "DD-PBE0": -25.8, "r²SCAN's_slowest_and_fastest_cells": [-33.4, -12.1]}, "400 °C": {"r²SCAN": -8.5, "r²SCAN+rVV10": -8.4, "PBEsol": -7.4, "HSE06": -9.2, "DD-PBE0": -8.5, "r²SCAN's_slowest_and_fastest_cells": [-12.7, -0.9]}}, "by_cell": {"cell 1": {"search": "4 paths that a learned potential proposed, 426 pulls (178 of them drawing together atoms of the film that had lost a bond) and 19 bands met 426 sites and 25 converged saddles, in 31,916 force calls, of which the last 8,579 gained little or nothing.", "barrier_eV": {"r²SCAN": 3.44, "r²SCAN+rVV10": 3.43, "PBEsol": 3.03, "HSE06": 3.51, "DD-PBE0": 3.41}, "r²SCAN": {"lowest_site": {"film's_bonds_changed": {"broken": {"Ge–Se": 2, "Se–Se": 1}, "made": {"Ge–Se": 1}}, "neighbours_Å": "Se 2.28, Se 2.46, Ge 2.48, Se 2.54, Se 2.55, Se 2.59", "guest's_Bader_charge_e": 0.77, "cell's_moment_μB": 1.0, "guest's_Hirshfeld_moment_μB": 0.39, "highest_filled_level": {"share_on_the_guest": 0.28}, "film's_strain_energy_eV": 3.94, "atoms_within_3.6_Å_of_the_guest_xyz": "Se 0.48 -1.59 -1.56; Se -2.30 -0.75 0.44; Ge -0.47 1.36 -2.02; Se -0.67 2.25 0.96; Se 0.80 -1.13 2.14; Se 2.49 0.70 -0.13; Ge -2.71 1.35 1.79; Ge 2.77 0.27 2.26"}, "highest_top": {"distance_from_the_lowest_site_Å": 2.8, "film's_bonds_changed_since_then": {"broken": {"Ge–Se": 1}, "made": {"Ge–Se": 1}}, "neighbours_Å": "Se 2.42, Se 2.43, Ge 2.52, Se 2.52, Se 2.68, Ge 2.96, Se 3.02", "guest's_Bader_charge_e": 0.7, "cell's_moment_μB": 1.0, "guest's_Hirshfeld_moment_μB": 0.7, "lowest_empty_level": {"share_on_the_guest": 0.38}, "film's_strain_energy_eV": 5.36, "atoms_within_3.6_Å_of_the_guest_xyz": "Se 2.02 1.10 0.74; Se -1.37 1.61 -1.19; Ge -1.54 -1.25 1.55; Se 0.80 -2.39 0.00; Se 1.35 -0.38 -2.29; Ge 2.72 -1.10 -0.36; Se -2.17 -1.51 -1.46; Ge -3.36 0.43 -0.53"}, "hops": [{"top_eV": 3.44, "top_is": "the highest point of a pull or a band, as no saddle converged", "neighbours_at_the_top_Å": "Se 2.42, Se 2.43, Ge 2.52, Se 2.52, Se 2.68, Ge 2.96, Se 3.02", "next_site_eV": 1.5, "neighbours_there_Å": "Se 2.31, Se 2.43, Ge 2.50, Ge 2.54, Se 2.55, Se 2.61", "guest_moves_Å": 2.4, "film's_largest_move_Å": 1.8, "lesser_sites_passed": 4}, {"top_eV": 3.11, "top_is": "the highest point of a pull or a band, as no saddle converged", "neighbours_at_the_top_Å": "Se 2.39, Se 2.42, Se 2.50, Ge 2.52, Se 2.68", "next_site_eV": 0.91, "neighbours_there_Å": "Se 2.42, Se 2.44, Se 2.45, Se 2.56, Se 2.60, Se 2.67", "guest_moves_Å": 2.0, "film's_largest_move_Å": 2.0, "lesser_sites_passed": 3}, {"top_eV": 2.77, "top_is": "the highest point of a pull or a band, as no saddle converged", "neighbours_at_the_top_Å": "Se 2.29, Se 2.36, Se 2.37, Se 2.41", "next_site_eV": 0.53, "neighbours_there_Å": "Se 2.35, Se 2.36, Se 2.38, Se 2.41, Se 2.73", "guest_moves_Å": 2.7, "film's_largest_move_Å": 1.6, "lesser_sites_passed": 3}, {"top_eV": 2.81, "neighbours_at_the_top_Å": "Se 2.36, Se 2.44, Se 2.46, Ge 2.49, Se 2.50, Se 3.02", "next_site_eV": 0.77, "neighbours_there_Å": "Se 2.44, Se 2.44, Ge 2.45, Se 2.50, Se 2.56, Se 2.58", "guest_moves_Å": 2.6, "film's_largest_move_Å": 4.1, "lesser_sites_passed": 12}, {"top_eV": 2.89, "top_is": "the highest point of a pull or a band, as no saddle converged", "neighbours_at_the_top_Å": "Se 2.52, Se 2.59, Ge 2.63, Ge 2.65, Se 2.68, Se 2.70, Se 2.71, Se 2.80", "next_site_eV": 0.96, "neighbours_there_Å": "Se 2.44, Se 2.44, Ge 2.46, Se 2.50, Se 2.52, Se 2.65", "guest_moves_Å": 6.5, "film's_largest_move_Å": 4.3, "lesser_sites_passed": 7}, {"top_eV": 2.9, "top_is": "the highest point of a pull or a band, as no saddle converged", "neighbours_at_the_top_Å": "Se 2.35, Se 2.48, Ge 2.48, Se 2.52, Se 2.53, Se 2.91", "next_site_eV": 2.3, "neighbours_there_Å": "Se 2.38, Se 2.40, Se 2.48, Ge 2.50, Se 2.59, Se 2.82", "guest_moves_Å": 2.4, "film's_largest_move_Å": 2.2, "lesser_sites_passed": 2}], "film's_bonds_changed_at_the_end": {"broken": {"Ge–Se": 8}, "made": {"Ge–Se": 7, "Se–Se": 1}}, "lasting_change_in_the_film_eV": 2.0}}, "cell 2": {"search": "489 pulls (183 of them drawing together atoms of the film that had lost a bond) and 27 bands met 376 sites and 31 converged saddles, in 31,526 force calls, of which the last 4,067 gained little or nothing.", "barrier_eV": {"r²SCAN": 1.86, "r²SCAN+rVV10": 1.88, "PBEsol": 1.96, "HSE06": 1.86, "DD-PBE0": 1.85}, "r²SCAN": {"lowest_site": {"film's_bonds_changed": {"broken": {"Ge–Se": 2}, "made": {"Ge–Ge": 1, "Ge–Se": 1}}, "neighbours_Å": "Se 2.42, Ge 2.49, Ge 2.50, Se 2.52, Se 2.66, Se 2.67, Se 2.69", "guest's_Bader_charge_e": 0.59, "cell's_moment_μB": 1.0, "guest's_Hirshfeld_moment_μB": 0.55, "highest_filled_level": {"share_on_the_guest": 0.31}, "lowest_empty_level": {"share_on_the_guest": 0.33}, "film's_strain_energy_eV": 3.19, "atoms_within_3.6_Å_of_the_guest_xyz": "Se 0.64 -0.24 -2.32; Ge -0.61 2.34 -0.60; Ge -0.56 -0.21 2.43; Se 2.13 -1.29 0.38; Se -2.43 0.55 -0.95; Se -1.36 -2.28 -0.32; Se 1.50 2.10 0.74"}, "highest_top": {"distance_from_the_lowest_site_Å": 3.9, "film's_bonds_changed_since_then": {"broken": {"Ge–Ge": 1, "Ge–Se": 2, "Se–Se": 1}, "made": {"Ge–Se": 3}}, "neighbours_Å": "Ge 2.42, Se 2.51, Se 2.56, Se 2.58, Se 2.61, Ge 2.62, Se 2.69, Ge 2.89", "guest's_Bader_charge_e": 0.63, "cell's_moment_μB": 1.0, "guest's_Hirshfeld_moment_μB": 1.08, "lowest_empty_level": {"share_on_the_guest": 0.26}, "film's_strain_energy_eV": 3.43, "atoms_within_3.6_Å_of_the_guest_xyz": "Ge -0.26 -1.44 -1.92; Se -1.31 0.93 -1.92; Se 1.92 1.31 -1.08; Se 1.70 -1.83 0.64; Se -1.51 -0.89 1.94; Ge -2.47 0.77 0.42; Se 1.00 1.48 2.02; Ge 2.73 0.19 0.94"}, "hops": [{"top_eV": 1.54, "neighbours_at_the_top_Å": "Ge 2.39, Se 2.41, Se 2.50, Se 2.50, Se 2.53, Ge 3.18", "next_site_eV": 0.07, "neighbours_there_Å": "Se 2.27, Ge 2.47, Ge 2.49, Ge 2.54, Se 2.59, Se 2.60", "guest_moves_Å": 1.6, "film's_largest_move_Å": 1.6, "lesser_sites_passed": 3}, {"top_eV": 1.39, "top_is": "the highest point of a pull or a band, as no saddle converged", "neighbours_at_the_top_Å": "Ge 2.35, Ge 2.38, Se 2.40, Se 2.48, Se 2.69, Se 3.07", "next_site_eV": 0.05, "neighbours_there_Å": "Ge 2.45, Se 2.47, Se 2.48, Se 2.51, Se 2.53, Se 2.55", "guest_moves_Å": 1.3, "film's_largest_move_Å": 1.9, "lesser_sites_passed": 3}, {"top_eV": 1.86, "neighbours_at_the_top_Å": "Ge 2.42, Se 2.51, Se 2.56, Se 2.58, Se 2.61, Ge 2.62, Se 2.69, Ge 2.89", "next_site_eV": 0.27, "neighbours_there_Å": "Se 2.31, Ge 2.44, Se 2.56, Se 2.56, Se 2.56, Se 2.59", "guest_moves_Å": 2.6, "film's_largest_move_Å": 1.7, "lesser_sites_passed": 9}, {"top_eV": 1.55, "top_is": "the highest point of a pull or a band, as no saddle converged", "neighbours_at_the_top_Å": "Se 2.41, Se 2.47, Ge 2.47, Se 2.52, Se 2.57, Se 2.60", "next_site_eV": 0.34, "neighbours_there_Å": "Se 2.20, Se 2.29, Ge 2.48, Ge 2.49, Se 2.60", "guest_moves_Å": 2.9, "film's_largest_move_Å": 1.5, "lesser_sites_passed": 6}, {"top_eV": 1.64, "top_is": "the highest point of a pull or a band, as no saddle converged", "neighbours_at_the_top_Å": "Se 2.32, Se 2.34, Ge 2.46, Se 2.55, Se 2.74, Se 3.17", "next_site_eV": 0.73, "neighbours_there_Å": "Se 2.20, Se 2.38, Se 2.43, Ge 2.58, Se 2.59", "guest_moves_Å": 3.7, "film's_largest_move_Å": 3.7, "lesser_sites_passed": 3}, {"top_eV": 1.59, "neighbours_at_the_top_Å": "Se 2.23, Se 2.37, Ge 2.45, Se 2.46, Se 3.06", "next_site_eV": 1.19, "neighbours_there_Å": "Se 2.23, Se 2.33, Se 2.42, Se 2.50, Ge 2.55", "guest_moves_Å": 0.9, "film's_largest_move_Å": 0.7}], "film's_bonds_changed_at_the_end": {"broken": {"Ge–Ge": 1, "Ge–Se": 3, "Se–Se": 1}, "made": {"Ge–Se": 3}}, "lasting_change_in_the_film_eV": 1.15}}, "cell 3": {"search": "768 pulls (333 of them drawing together atoms of the film that had lost a bond) and 23 bands met 631 sites and 25 converged saddles, in 51,855 force calls, of which the last 15,848 gained little or nothing.", "barrier_eV": {"r²SCAN": 3.31, "r²SCAN+rVV10": 3.27, "PBEsol": 3.16, "HSE06": 3.51, "DD-PBE0": 3.36}, "r²SCAN": {"lowest_site": {"film's_bonds_changed": {"broken": {"Ge–Se": 4, "Se–Se": 1}, "made": {"Ge–Se": 3}}, "neighbours_Å": "Se 2.26, Se 2.38, Se 2.40, Ge 2.52, Se 2.56", "guest's_Bader_charge_e": 0.77, "cell's_moment_μB": 1.0, "guest's_Hirshfeld_moment_μB": 0.37, "highest_filled_level": {"share_on_the_guest": 0.27}, "film's_strain_energy_eV": 3.93, "atoms_within_3.6_Å_of_the_guest_xyz": "Se 1.62 -0.37 -1.53; Se -0.84 2.21 0.24; Se -0.67 -1.77 1.48; Ge -2.01 -0.61 -1.38; Se 1.83 0.57 1.70; Ge 0.57 2.62 2.13; Ge 1.10 -1.39 2.98"}, "highest_top": {"distance_from_the_lowest_site_Å": 7.5, "film's_bonds_changed_since_then": {"broken": {"Ge–Se": 9}, "made": {"Ge–Se": 6, "Se–Se": 2}}, "neighbours_Å": "Se 2.33, Ge 2.34, Se 2.43, Se 2.48, Ge 2.64", "guest's_Bader_charge_e": 0.51, "cell's_moment_μB": 1.0, "guest's_Hirshfeld_moment_μB": 0.44, "highest_filled_level": {"share_on_the_guest": 0.25}, "film's_strain_energy_eV": 3.97, "atoms_within_3.6_Å_of_the_guest_xyz": "Se -0.61 -1.38 -1.78; Ge 0.17 2.03 -1.16; Se 2.41 -0.31 0.17; Se -0.98 1.41 1.79; Ge -1.32 -0.94 2.08; Se -3.21 -0.87 0.33"}, "hops": [{"top_eV": 1.52, "top_is": "the highest point of a pull or a band, as no saddle converged", "neighbours_at_the_top_Å": "Se 2.28, Se 2.31, Se 2.33, Se 2.37", "next_site_eV": 0.5, "neighbours_there_Å": "Se 2.35, Se 2.37, Se 2.40, Se 2.41, Se 2.61", "guest_moves_Å": 1.0, "film's_largest_move_Å": 1.8, "lesser_sites_passed": 1}, {"top_eV": 2.4, "neighbours_at_the_top_Å": "Se 2.37, Se 2.37, Se 2.46, Se 2.54, Ge 2.64, Se 2.94", "next_site_eV": 1.23, "neighbours_there_Å": "Se 2.25, Se 2.37, Se 2.45, Se 2.50, Se 2.52", "guest_moves_Å": 1.4, "film's_largest_move_Å": 1.5, "lesser_sites_passed": 2}, {"top_eV": 2.3, "top_is": "the highest point of a pull or a band, as no saddle converged", "neighbours_at_the_top_Å": "Se 2.36, Se 2.38, Se 2.39, Se 2.46, Se 2.73, Ge 2.95", "next_site_eV": 0.89, "neighbours_there_Å": "Se 2.24, Se 2.25, Se 2.43, Ge 2.57, Se 2.69", "guest_moves_Å": 2.2, "film's_largest_move_Å": 3.0, "lesser_sites_passed": 1}, {"top_eV": 2.33, "neighbours_at_the_top_Å": "Se 2.23, Se 2.24, Se 2.38, Ge 2.44", "next_site_eV": 0.42, "neighbours_there_Å": "Se 2.34, Se 2.37, Se 2.40, Se 2.50, Se 2.52", "guest_moves_Å": 3.3, "film's_largest_move_Å": 3.9, "lesser_sites_passed": 15}, {"top_eV": 3.07, "top_is": "the highest point of a pull or a band, as no saddle converged", "neighbours_at_the_top_Å": "Se 2.28, Se 2.35, Ge 2.38, Se 2.44, Ge 2.65", "next_site_eV": 2.0, "neighbours_there_Å": "Se 2.31, Ge 2.43, Se 2.44, Ge 2.48, Se 2.62, Se 2.75", "guest_moves_Å": 3.2, "film's_largest_move_Å": 3.2, "lesser_sites_passed": 1}, {"top_eV": 3.31, "neighbours_at_the_top_Å": "Se 2.33, Ge 2.34, Se 2.43, Se 2.48, Ge 2.64", "next_site_eV": 2.38, "neighbours_there_Å": "Se 2.44, Ge 2.44, Se 2.48, Se 2.48, Se 2.56", "guest_moves_Å": 5.3, "film's_largest_move_Å": 2.7, "lesser_sites_passed": 14}], "film's_bonds_changed_at_the_end": {"broken": {"Ge–Se": 8}, "made": {"Ge–Se": 7, "Se–Se": 2}}, "lasting_change_in_the_film_eV": 0.67}}}, "doubts": ["Some of these results are doubtful; see the notes after them."], "notes_on_the_results": {"doubts": ["The highest top in cell 1 is the highest point of a pull or a band, as no saddle converged, so it's rough.", "At the lowest site in cell 1, the guest binds to or undoes a flaw of the cell's own (Ge with 2 bonds, Se with 3 bonds), which may hold some of the charge, and may be rarer in a real film.", "In cell 1 the guest leaves the film damaged, so a lower way probably exists, which may be a collective one.", "At the highest top in cell 2, in HSE06 and DD-PBE0, much of the spin lies in the film, away from the guest.", "At the lowest site in cell 2, the guest binds to or undoes a flaw of the cell's own (Ge with 2 bonds), which may hold some of the charge, and may be rarer in a real film.", "In cell 2 the guest leaves the film damaged, so a lower way probably exists, which may be a collective one.", "In the single step over the highest top in cell 2, one of the film's atoms moves 0.8 Å, and the guest only 0.4 Å. That may be what frees the guest, or a lower chain may avoid it.", "At the lowest site in cell 3, the guest binds to or undoes a flaw of the cell's own (Se with 1 bonds, Se with 3 bonds), which may hold some of the charge, and may be rarer in a real film.", "In cell 3 the guest leaves the film damaged, so a lower way probably exists, which may be a collective one."]}, "run_times": ["further relaxations at one charge, in r²SCAN at the searches' cutoff, in our DFT code, 3 runs (103 atoms): 320 to 443 s each on one H100.", "a stretch of the search for hops, in r²SCAN at the searches' cutoff, in our DFT code, 13 runs (103 atoms): 793 to 4,274 s each on one H100.", "searches for saddles and their ends with a learned potential, and not DFT, 6 runs (103 atoms): 494 to 793 s each on one shared H100.", "saddles from proposed paths, in r²SCAN at the searches' cutoff, in our DFT code (103 atoms): 490 s on one H100.", "bands that could complete a lower chain, in r²SCAN at the searches' cutoff, in our DFT code, 4 runs (103 atoms): 18 to 187 s each on one H100.", "single points in r²SCAN, with the search for lower states, in our DFT code, 12 runs (102 to 103 atoms): 320 to 3,386 s each on 8 vCPUs (AMD EPYC 9755).", "single points in r²SCAN, then r²SCAN+rVV10, then PBEsol, with the search for lower states, in our DFT code, 6 runs (103 atoms): 650 to 1,178 s each on 8 vCPUs (AMD EPYC 9755).", "single points in HSE06, then DD-PBE0, with the search for lower states, in our DFT code, 6 runs (103 atoms): 50 to 68 s each on one H100.", "relaxations of the film with the guest taken out, in r²SCAN at the searches' cutoff, in our DFT code, 3 runs (102 atoms): 723 to 1,888 s each on 4 vCPUs (AMD EPYC 9755)."]}